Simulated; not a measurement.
{"formula": "Cr3Sn2Se8", "space_group": "C2/m", "property": "phonon spectrum", "method": {"name": "harmonic phonons by finite displacements in r²SCAN", "program": "The DFT code for the forces and phonopy 4.13 for the dynamical matrices, with our own scripts for the force constants, their interpolation and the sums", "known_error": "In our tests on crystals that r²SCAN makes magnetic metals, the highest optical frequency at Γ, without any longitudinal shift, was typically 4% from the measured one and at worst 19% (12 crystals), but it gave a stable ferromagnet (hcp Co) a large imaginary mode in two programs. Those tests had phonopy's usual interpolation, and not this one, which hasn't been tested against measurement. It's least sure for the softest sound waves, which it can make too stiff or too soft, and so for the displacements, above all in layers, chains or molecules."}, "notes": ["The force constants are from frozen waves at 6 distinct wavevectors, on a superlattice that is at least 12 Å across.", "Its magnetic state has less symmetry than its space group, as has any distortion that comes with it, which can split modes, and where it makes two kinds of one named point, the softer is listed.", "The electrons are smeared by 0.15 eV, which weakens any anomaly that comes from the Fermi surface.", "The sums over the modes are given whether or not the crystal survives to each temperature, and leave out anharmonicity, thermal expansion, the electrons' part and the spins' part.", "The k-points can move a metal's low modes far: in our tests a denser mesh raised one by half in one metal, and made a large imaginary one real in another.", "An instability that the Fermi surface causes between the calculated wavevectors could be missed, as could a weak one to a uniform strain.", "The Debye temperature is that of a Debye spectrum with the same mean frequency, and can lie far from the usual one, which rests on the sound waves.", "Wavevectors q are in the reciprocal axes of the conventional cell.", "The values leave out spin–orbit coupling.", "The remaining notes are on the crystal's structure and ground state.", "Without a U, r²SCAN can turn an insulating sulfide or selenide with moments into a metal, as r²SCAN did GaV₄S₈ in our tests, though most such metals had no gap in HSE06 either.", "r²SCAN can give a metal moments that are too large, or that the real one lacks, and can choose the wrong order."], "caution": "Some of these results are doubtful; see the notes after them.", "structure": {"cell": {"a": 13.28, "b": 7.543, "c": 6.471, "beta": 108.34}, "sites": [["Cr", "2a", 0, 0, 0], ["Cr", "4h", 0, 0.2502, 0.5], ["Sn", "4i", 0.2449, 0, 0.4757], ["Se", "4i", 0.1101, 0, 0.7333], ["Se", "4i", 0.3877, 0, 0.2732], ["Se", "8j", 0.1123, 0.2461, 0.2453]], "relaxed_in": "r²SCAN", "starting_structure": "a calculated one from the Alexandria database"}, "values": {"has_imaginary_modes": false, "highest_frequency_cm-1": 278, "optical_frequencies_at_gamma_cm-1": [62, 68, 68, 71, 76, 92, 97, 108, 113, 119, 127, 131, 135, 140, 143, 148, 152, 152, 159, 159, 170, 175, 177, 183, 190, 195, 196, 203, 208, 211, 230, 234, 261, 265, 270, 276], "frequencies_at_zone_boundary_cm-1": {"q = (1, 0, 0)": [38, 56, 56, 60, 67, 77, 84, 91, 93, 99, 110, 114, 127, 128, 130, 132, 140, 142, 147, 147, 154, 155, 157, 168, 169, 170, 180, 184, 199, 202, 210, 215, 222, 232, 233, 254, 258, 262, 270], "q = (0, 0, 1/2)": [38, 42, 50, 62, 65, 68, 78, 88, 88, 92, 98, 113, 123, 129, 130, 133, 137, 137, 143, 147, 149, 162, 162, 170, 174, 176, 184, 185, 190, 195, 202, 208, 222, 229, 235, 262, 267, 271, 278], "q = (1/2, 1/2, 0)": [42, 52, 60, 64, 70, 72, 83, 87, 89, 97, 100, 106, 121, 132, 137, 139, 142, 146, 147, 149, 150, 156, 157, 167, 170, 178, 180, 182, 196, 199, 204, 209, 217, 242, 246, 249, 253, 264, 269], "q = (1, 0, 1/2)": [44, 53, 55, 59, 61, 78, 81, 84, 89, 90, 105, 119, 126, 127, 132, 134, 142, 143, 144, 149, 155, 160, 161, 164, 169, 173, 176, 193, 201, 206, 208, 210, 222, 227, 234, 255, 260, 260, 266], "q = (1/2, 1/2, 1/2)": [45, 62, 64, 65, 67, 79, 81, 84, 86, 95, 105, 107, 114, 123, 139, 140, 141, 145, 147, 150, 153, 154, 160, 168, 171, 175, 179, 185, 198, 199, 204, 209, 216, 242, 244, 251, 252, 266, 268]}, "dispersion_cm-1": {"(ζ, 0, 0)": {"ζ = 0": [0, 0, 0, 62, 68, 68, 71, 76, 92, 97, 108, 113, 119, 127, 131, 135, 140, 143, 148, 152, 152, 159, 159, 170, 175, 177, 183, 190, 195, 196, 203, 208, 211, 230, 234, 261, 265, 270, 276], "ζ = 1/2*": [27, 33, 53, 61, 65, 67, 78, 86, 93, 99, 109, 111, 123, 130, 130, 132, 143, 145, 145, 148, 154, 156, 156, 170, 172, 172, 179, 186, 198, 201, 207, 212, 217, 230, 233, 258, 262, 268, 272], "ζ = 1": [38, 56, 56, 60, 67, 77, 84, 91, 93, 99, 110, 114, 127, 128, 130, 132, 140, 142, 147, 147, 154, 155, 157, 168, 169, 170, 180, 184, 199, 202, 210, 215, 222, 232, 233, 254, 258, 262, 270]}, "(0, ζ, 0)": {"ζ = 0": [0, 0, 0, 62, 68, 68, 71, 76, 92, 97, 108, 113, 119, 127, 131, 135, 140, 143, 148, 152, 152, 159, 159, 170, 175, 177, 183, 190, 195, 196, 203, 208, 211, 230, 234, 261, 265, 270, 276], "ζ = 1/2*": [43, 55, 61, 66, 71, 74, 77, 83, 91, 96, 101, 104, 121, 132, 141, 142, 142, 145, 147, 148, 149, 155, 157, 168, 170, 172, 181, 185, 197, 200, 203, 210, 217, 243, 246, 249, 253, 264, 268], "ζ = 1": [38, 56, 56, 60, 67, 77, 84, 91, 93, 99, 110, 114, 127, 128, 130, 132, 140, 142, 147, 147, 154, 155, 157, 168, 169, 170, 180, 184, 199, 202, 210, 215, 222, 232, 233, 254, 258, 262, 270]}, "(0, 0, ζ)": {"ζ = 0": [0, 0, 0, 62, 68, 68, 71, 76, 92, 97, 108, 113, 119, 127, 131, 135, 140, 143, 148, 152, 152, 159, 159, 170, 175, 177, 183, 190, 195, 196, 203, 208, 211, 230, 234, 261, 265, 270, 276], "ζ = 1/4*": [27, 28, 42, 58, 66, 69, 77, 79, 91, 95, 100, 116, 118, 129, 131, 132, 140, 144, 145, 145, 151, 161, 162, 172, 173, 175, 182, 186, 192, 197, 204, 208, 216, 230, 234, 262, 268, 268, 277], "ζ = 1/2": [38, 42, 50, 62, 65, 68, 78, 88, 88, 92, 98, 113, 123, 129, 130, 133, 137, 137, 143, 147, 149, 162, 162, 170, 174, 176, 184, 185, 190, 195, 202, 208, 222, 229, 235, 262, 267, 271, 278]}}, "density_of_states": {"bin_width_cm-1": 20, "percent_of_modes": [0, 1, 6, 10, 10, 5, 9, 17, 10, 7, 9, 4, 5, 7]}, "mean_frequency_cm-1": 152, "mean_frequency_by_element_cm-1": {"Cr": 209, "Sn": 114, "Se": 139}, "debye_temperature_of_the_mean_frequency_K": 291, "widest_gap_cm-1": 0, "zero_point_energy_meV_per_atom": 28.2, "vibrational_free_energy_meV_per_atom": {"50 K": 27, "100 K": 23, "200 K": 2, "298 K": -30, "600 K": -173, "1000 K": -421}, "vibrational_entropy_J_per_K_mol_atoms": {"50 K": 4.3, "100 K": 13.0, "200 K": 26.9, "298 K": 36.1, "600 K": 53.0, "1000 K": 65.7}, "isochoric_heat_capacity_J_per_K_mol_atoms": {"50 K": 8.2, "100 K": 16.9, "200 K": 22.3, "298 K": 23.7, "600 K": 24.6, "1000 K": 24.8}, "isochoric_specific_heat_at_298_K_J_per_g_K": 0.3, "mean_on_site_force_constant_N_per_m": {"Cr": 146, "Sn": 117, "Se": 102}, "rms_displacement_along_one_axis_at_298_K_Å": {"Cr": 0.089, "Sn": 0.102, "Se": 0.096}, "rms_displacement_along_one_axis_at_0_K_Å": {"Cr": 0.044, "Sn": 0.04, "Se": 0.043}, "rms_displacement_by_axis_at_298_K_Å": {"Cr": {"a": 0.085, "b": 0.085, "c": 0.095}, "Sn": {"a": 0.092, "b": 0.096, "c": 0.115}, "Se": {"a": 0.096, "b": 0.093, "c": 0.098}}}, "ground_state": {"method": "r²SCAN", "program": "dft", "energy_above_hull_meV_per_atom": 37, "magnetic_order": "antiferromagnetic", "kind_of_order_is_decided_in_this_method": false}, "notes_on_the_results": {"notes": ["For the interpolation, each force constant is shared among its pair's periodic images, with weights that fall as the seventh power of their distance, and the shares are then adjusted to meet Born and Huang's conditions of rotational invariance and zero stress. That leaves the modes at the superlattice's own wavevectors as they were calculated.", "The zone's boundary is listed only where a wave doubles the cell. The softest mode there has 73% of its kinetic energy on Se and 21% on Cr, and moves the atoms mostly along c. Cr moves furthest.", "The spectrum has no gap wider than 6 cm⁻¹.", "It's calculated as a metal, without LO–TO splitting, so if the real crystal has a gap, the top of each band of modes may be too low.", "The forces are those of its calculated antiferromagnetic order at 0 K.", "The dispersion's lines are in the reciprocal axes of the conventional cell, and run from Γ up to the wave that doubles the primitive cell. A point with * is interpolated, which is least sure for the lowest branches, and can make a real mode imaginary, or an imaginary one real.", "The remaining notes are on the crystal's structure and ground state.", "In its magnetic order, a distortion shifts atoms by up to 0.05 Å, which is averaged out in the structure that is given."]}, "run_times": {"this_property": ["r²SCAN single point, 194 runs (spin-polarised): from 1.7 min (26 atoms, 96 k-points) to 16 min (52 atoms, 48 k-points) on 16 vCPUs, summing to 18 h.", "phonopy, phonon spectrum and thermal properties from given force constants (13 atoms): 3 s on 4 vCPUs (Intel Xeon).", "phonopy, phonon spectrum and thermal properties from given force constants (13 atoms): 2 s on 1 vCPU (Intel Xeon).", "phonopy, phonon density of states from given force constants (13 atoms): 1 s on 1 vCPU (Intel Xeon).", "phonopy, phonon dispersion from given force constants (13 atoms): 1 s on 1 vCPU (Intel Xeon).", "Together these used 292 vCPU-hours."]}}